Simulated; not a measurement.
{"step": "AlH(CH3)2* → AlH(CH3)* + CH3*", "covered_by": "I*, 10 in the cell, or 6.8 a nm²", "face": "θ-CuAl₂(001)", "about": "Part of a network of reactions for the thermal atomic layer deposition of CuAl2 on itself. The slab was cut from the crystal at rev-vdW-DF2's lattice (a = 6.044, c = 4.870 Å), and is 7.1 Å thick, with its lowest 55% of atoms held and Al outermost. In rev-vdW-DF2 it had the lowest surface energy of 29 endings of 9 low-index faces that aren't polar, each in its smallest cell, at chemical potentials midway between those of the film's equilibria with its two neighbouring solids. In rev-vdW-DF2's tests of this slab with Cl, CO and an adatom, a finer k-mesh than the energies' moved an energy of adsorption by up to 0.07 eV (5.8%), a wider cell (where the site was the same) by 0.02 eV (1.8%), and more held layers by 0.10 eV (8.0%), where the percentages are of those energies' mean size. The film is taken to be this form of the crystal, though it may grow in another, or be amorphous.", "method": "Plane-wave PAW DFT in our DFT code. rev-vdW-DF2 made the structures and vibrations, from starts that learned potentials proposed, and r²SCAN+rVV10, optB88-vdW and RPBE are single points on those structures. optB88-vdW is close kin to rev-vdW-DF2, so their agreement shows little. RPBE has no dispersion, so it binds large fragments too weakly, to the slab and to each other. A star marks what is adsorbed. Energies are electronic, with no zero-point energy unless they say so. PET-MAD ran with D3 dispersion. The slab is Al64Cu24, with its lowest 48 atoms held, in a cell of 1.46 nm² by 25 Å, with a dipole correction. Its k-mesh is 3×3 for structures and 3×3 for energies, which are extrapolated from a Gaussian smearing of 0.2 eV. Each energy had a search for lower electronic states. rev-vdW-DF2's also tested for a magnet, and the other methods have spin only where it found one. In a bond or a structure the slab's atoms are marked (s) and the layer's (l), and z is from the slab's highest atom under the layer alone. Atoms count as bonded within 1.22 times the sum of their covalent radii plus 0.1 Å, and hollows of different stacking aren't told apart. Wavenumbers are with the slab held still, so by the reduced mass the stretch of a bond to one of its atoms is too low, by up to about half where that atom is much the lighter. The layer is held still too, so the stretch of a heavy atom's bond to one of its light atoms can be several times too low. The layer's copies are spectators, and whatever the equation names is added to them. Every structure has that same count, which stay whole on the slab but are arranged anew, and its energy is taken against the layer alone, as its own search arranged it, which needn't be the lowest way. What is added can squeeze the spectators into the rest of a small cell, which can cost more than on a wide face at this coverage. Only a metal atom that is added, bare or in a complex, may bond to spectators, and not if one of its ligands is their like. Any other bond to one counts as another species, and so as another step. Whether such a layer would form, or last at a process's temperature, isn't tested here. Each reactant and product is at its lowest found, in a cell of its own with the whole layer. But AlH(CH3)2* was sought by landing the free molecule, so a lower form may lie behind a barrier. A path may pass through such a form, and the values still count from the given one.", "the_layer_alone_in_rev-vdW-DF2": {"copies_by_their_bonds": {"I to 1 Al": 5, "I to 2 Al": 3, "I to 3 Al": 2}}, "search": "The learned potential PET-MAD began 18 scans and 40 guesses with the bonds half made, tried tops in 64 further arrangements of the spectators, and refined the lowest. DFT tried 3 of its lowest paths, and a lower one may exist. Moves between sites, of the spectators too, are taken to be faster than the step.", "known_errors": ["Against 15 barriers of small molecules on Ru, Rh, Ir and NiAl, derived from measurements (three are those of functionals that match molecular beams, one of them RPBE), the mean absolute error was 0.41 eV (46% of the mean size) in rev-vdW-DF2, 0.50 (55%) in r²SCAN+rVV10, 0.35 (39%) in optB88-vdW and 0.16 (18%) in RPBE. On average rev-vdW-DF2 put the 7 from the gas 0.56 eV (77%) too low, the 5 splittings on the surface 0.29 eV (31%) too low and the 3 recombinations 0.28 eV (22%) too high. In rev-vdW-DF2, 29 differences between them of over 0.2 eV (0.87 on average) were 58% off, and 86% had the right sign. So rev-vdW-DF2 missed our pass mark (0.2 eV and 25%, with differences under 50% off and 85% right in sign). RPBE met it. Trends between faces are barely tested. No measured case had a halogen, a precursor or a large ligand, or was on Mo or a silicide.", "In all 26 whole reactions that were checked against tabulated enthalpies (of metal halides, carbonyls and RuO₄), all four methods put the way from the gaseous precursor to the film too far uphill, by a mean 1.6 to 1.9 eV a molecule (47% to 57% of the mean size). Their spread doesn't show this error, and how it's shared among the steps is unknown.", "That check is of clean faces. Among spectators only two values were checked, water's binding among O on Ru and CO's barrier to burning among O on Rh (with 0.44 of a layer, against the measured 0.5), and the mean absolute error was 0.18 eV (20% of the mean size) in rev-vdW-DF2, 0.33 (37%) in r²SCAN+rVV10, 0.18 (21%) in optB88-vdW and 0.27 (30%) in RPBE. These are too few for a pass.", "A lower arrangement may exist. A fragment that is no step's reactant has seldom had such a start.", "Of 161 random states and tops on covered faces, a search twice as long from another seed found one lower by over 0.1 eV for 29 (18%), by 1.12 eV at most, and only a higher one for 25. It found one for 1 of the 2 that had none.", "In 14 random cases with no spin in the narrower cells, VASP's r²SCAN+rVV10 gave the saddles' heights over their two ends within 0.008 eV of this program's on average (1.0% of their mean size), and 0.04 eV at worst."], "outcome": "The top is a saddle that was converged on DFT's forces, with a negative curvature along its mode. DFT relaxations from its two sides gave the structures before and after it. Those could stop at 0.05 eV/Å, so either may be a shelf and no true minimum.", "top_above_the_reactants_eV": {"covered": {"rev-vdW-DF2": 0.96, "r²SCAN+rVV10": 0.97, "optB88-vdW": 1.0, "RPBE": 1.24, "range": "0.28 eV, 27% of their mean size (0.04 eV without RPBE)"}, "clean": {"rev-vdW-DF2": 0.17, "r²SCAN+rVV10": 0.1, "optB88-vdW": 0.22, "RPBE": 0.28}}, "top_above_the_free_molecule_eV": {"covered": {"rev-vdW-DF2": -0.15, "r²SCAN+rVV10": -0.19, "optB88-vdW": -0.19, "RPBE": 1.22, "range": "1.41 eV, 322% of their mean size (0.04 eV without RPBE)", "signs": "differ, but only by RPBE's"}, "clean": {"rev-vdW-DF2": -1.36, "r²SCAN+rVV10": -1.61, "optB88-vdW": -1.34, "RPBE": -0.69}}, "top_above_the_products_eV": {"covered": {"rev-vdW-DF2": 0.94, "r²SCAN+rVV10": 1.13, "optB88-vdW": 1.05, "RPBE": 1.12, "range": "0.19 eV, 18% of their mean size (0.19 eV without RPBE)"}, "clean": {"rev-vdW-DF2": 0.24, "r²SCAN+rVV10": 0.07, "optB88-vdW": 0.37, "RPBE": 0.47}}, "reaction_energy_eV": {"covered": {"rev-vdW-DF2": 0.02, "r²SCAN+rVV10": -0.16, "optB88-vdW": -0.04, "RPBE": 0.12, "range": "0.28 eV, of values near zero (0.18 eV without RPBE)", "signs": "differ, but only by RPBE's"}, "clean": {"rev-vdW-DF2": -0.07, "r²SCAN+rVV10": 0.03, "optB88-vdW": -0.15, "RPBE": -0.19}}, "rise_of_the_top_from_the_clean_face_eV": {"rev-vdW-DF2": 1.21, "r²SCAN+rVV10": 1.42, "optB88-vdW": 1.15, "RPBE": 1.91, "range": "0.76 eV, 53% of their mean size (0.27 eV without RPBE)", "signs": "agree"}, "entrance": "PET-MAD pressed the molecule through the layer onto the slab and lifted it off in several ways, and DFT relaxed only the highest point of the lowest one or two, with the height of its centre held and springs that keep its bonds from stretching far, which can raise it. A point whose layer then moved by over 0.8 Å is passed over, so the easiest way in may be lower. It lay 5.5 Å from the slab, and at -0.22 eV against the free molecule in rev-vdW-DF2. So no clear barrier over the gas was seen, but the potential may hide one further in. The layer moved by up to 0.4 Å in that relaxation, so a point further in may lie higher.", "rates": {"about": "By transition-state theory, at kT/h over the highest in free energy of the top and the two sides, with no tunnelling, diffusion or count of equivalent paths. Where two fragments meet, a constant is per site, and is to be multiplied by both coverages. The adsorbate's atoms vibrate harmonically on a rigid slab, with imaginary modes and those under 50 cm⁻¹ raised to that, which understates the entropy of what is loosely bound. They leave out the layer's own vibrations and the entropy of its arrangements.", "°C": [200, 300, 400], "forward": {"rev-vdW-DF2_zero_point_change_to_the_top_eV": -0.01, "rev-vdW-DF2_prefactor_over_the_top_at_300_°C_per_s": "1.0e+12", "log10_rate_constant_per_s": {"rev-vdW-DF2": [1.9, 3.7, 4.9], "r²SCAN+rVV10": [1.8, 3.6, 4.8], "optB88-vdW": [1.5, 3.3, 4.6], "RPBE": [-1.1, 1.2, 2.8], "range": [3.0, 2.5, 2.1], "range_without_RPBE": [0.4, 0.4, 0.3]}}, "backward": {"rev-vdW-DF2_zero_point_change_to_the_top_eV": -0.03, "rev-vdW-DF2_prefactor_over_the_top_at_300_°C_per_s": "4.8e+12", "log10_rate_constant_per_s": {"rev-vdW-DF2": [3.0, 4.7, 5.9], "r²SCAN+rVV10": [1.0, 3.1, 4.5], "optB88-vdW": [1.9, 3.8, 5.1], "RPBE": [1.1, 3.1, 4.6], "range": [2.0, 1.6, 1.4], "range_without_RPBE": [2.0, 1.6, 1.4]}}, "from_the_gas": {"about": "Of an ideal gas that is trapped at every collision, and then either leaves or takes this step, on 15 sites a nm². It assumes a free way to where the path begins, which may be a ready hole in the layer, so the real chance may be orders of magnitude lower.", "collisions_per_site_and_s_at_10_Pa": [11000.0, 9600.0, 8900.0], "log10_chance_per_collision_if_the_way_in_is_free": {"rev-vdW-DF2": [-5.5, -5.6, -5.6], "r²SCAN+rVV10": [-5.1, -5.2, -5.3], "optB88-vdW": [-5.1, -5.2, -5.3], "RPBE": [-20.1, -17.6, -15.9], "range": [15.0, 12.4, 10.6], "range_without_RPBE": [0.4, 0.4, 0.3]}}}, "in_rev-vdW-DF2": {"apart": {"AlH(CH3)2*": "H to 1 Al; Al to a spectator's I (×2)", "AlH(CH3)*": "H to 1 Al; Al to a spectator's I (×3)", "CH3*": "C to 1 Al"}, "along_the_path": {"before": {"eV_against_the_top_on_the_structures_mesh": -0.22, "parting_Al1–C2_Å": 2.11, "bonded": "Al to 3 Al; C to 1 Al; H to 1 Al; Al to a spectator's I"}, "top": {"eV_against_the_top_on_the_structures_mesh": 0.0, "parting_Al1–C2_Å": 2.79, "bonded": "Al to 1 Al; C to 1 Al; H to 1 Al; Al to a spectator's I"}, "after": {"eV_against_the_top_on_the_structures_mesh": -0.06, "parting_Al1–C2_Å": 3.37, "bonded": "Al to 1 Al; C to 1 Al; H to 1 Al; Al to a spectator's I"}}, "at_the_top": {"bonds_to_the_slab_Å": {"Al1–Al(s)": [2.6], "C2–Al(s)": [2.02], "H10–Al(s)": [1.69]}, "own_bonds_Å": {"Al1–C6": 1.96, "Al1–H10": 1.79}, "bader_charge_e": "not given, as its basins were doubtful", "work_function_eV": {"the_layer_alone": 4.96, "with_it": 4.98}, "wavenumbers_cm-1": "81i 119 136 142 166 186 196 229 233 444 545 587 620 643 665 678 895 1156 1164 1379 1390 1395 1397 1573 2890 2938 2945 3018 3024 3026", "to_the_nearest_spectators_Å": ["Al1–I(l) 2.97", "H5–I(l) 2.77", "H3–I(l) 2.93"], "structure_Å": "Al1 0.00 0.00 2.04; C2 -2.14 -1.79 1.88; H3 -2.91 -2.57 2.04; H4 -2.41 -0.98 2.58; H5 -1.20 -2.27 2.20; C6 0.21 -0.31 3.96; H7 -0.71 -0.77 4.38; H8 0.39 0.64 4.48; H9 1.06 -0.99 4.15; H10 0.69 -1.49 1.32; Al(s) -0.12 0.83 -0.43; Al(s) -2.16 -1.32 -0.08; Al(s) 1.03 -2.11 -0.21; I(l) -2.32 1.81 2.45; I(l) 0.64 -4.27 2.76; I(l) -5.22 -4.24 2.70"}}, "notes": ["AlH(CH3)2* is bound differently on the clean face (Al to 3 Al; H to 1 Al), so the two faces' values are of unlike states.", "AlH(CH3)* is bound differently on the clean face (Al to 3 Al; H to 1 Al), so the two faces' values are of unlike states."], "doubts": ["Some of these results are doubtful; see the notes after them."], "notes_on_the_results": {"doubts": ["AlH(CH3)2*, with the layer, moves an atom of the slab by about 0.87 Å, so it doesn't simply lie on the face as that was cut.", "In rev-vdW-DF2 2 of 6 starts of AlH(CH3)2* didn't stay as they were. The lowest of those bonded to a spectator, or changed or pushed off one, 0.11 eV below the given state, which may be short-lived.", "AlH(CH3)*, with the layer, moves an atom of the slab by about 0.93 Å, so it doesn't simply lie on the face as that was cut.", "CH3*, with the layer, moves an atom of the slab by about 1.6 Å, so it doesn't simply lie on the face as that was cut.", "The top, with the layer, moves an atom of the slab by about 0.96 Å, so it doesn't simply lie on the face as that was cut."]}, "run_times": ["a search for a fragment's layers with the learned potential PET-MAD (104 atoms): 2,103 s on 16 vCPUs (AMD EPYC).", "anneals by molecular dynamics, and relaxations with a learned potential, and not DFT (98 atoms): 121 s on one shared H100.", "relaxations with a learned potential, and not DFT (98 atoms): 1 s on one shared H100.", "rev-vdW-DF2 relaxation of a slab in our DFT code, 5 runs (98 atoms): 152 to 724 s each on 16 vCPUs (AMD EPYC, Intel Xeon).", "rev-vdW-DF2 single point on a slab in our DFT code, with a search for lower electronic states, 4 runs (98 to 108 atoms): 34 to 441 s each on 16 vCPUs (AMD EPYC, Intel Xeon).", "a search for a fragment's poses with the learned potential PET-MAD (98 atoms): 1,267 s on 16 vCPUs (AMD EPYC).", "a search for a step's saddles with the learned potential PET-MAD, 2 runs (98 to 108 atoms): 1,240 to 2,824 s each on 16 vCPUs (AMD EPYC).", "a search for a fragment's poses among spectators with the learned potential PET-MAD (108 atoms): 1,616 s on 16 vCPUs (AMD EPYC).", "rev-vdW-DF2 search for a saddle and its ends in our DFT code, with the learned potential PET-MAD choosing the steps (108 atoms): 3,786 s on 16 vCPUs (Intel Xeon).", "r²SCAN+rVV10 single point on a slab in our DFT code, with a search for lower electronic states, 2 runs (98 to 108 atoms): 141 to 152 s each on 16 vCPUs (AMD EPYC).", "optB88-vdW single point on a slab in our DFT code, with a search for lower electronic states, 2 runs (98 to 108 atoms): 55 to 175 s each on 16 vCPUs (AMD EPYC, Intel Xeon).", "RPBE single point on a slab in our DFT code, with a search for lower electronic states, 2 runs (98 to 108 atoms): 36 to 52 s each on 16 vCPUs (AMD EPYC).", "rev-vdW-DF2 force constants of an adsorbate by finite differences in our DFT code, 2 runs (108 atoms): 822 to 847 s each on 16 vCPUs (AMD EPYC)."]}